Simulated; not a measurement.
{"formula": "SrCdBiI", "space_group": "R-3m", "property": "relaxed structure and formation energy", "method": {"name": "r²SCAN+rVV10", "program": "our DFT code", "known_error": "On layered crystals in our tests, it missed measured formation enthalpies by 0.08 eV per atom and volumes by 1.9% on average. Its competing phases and elements may have used any of our builds. Put on one zero, their energies agreed within 0.13 meV per atom in nine of ten, but about one magnetic run in fifty ended in another state."}, "notes": ["A learned potential took the relaxation's first steps, and DFT finished it. No distortion of lower symmetry was looked for, except any that an order of spins or orbitals brings, so the crystal may be unstable against one.", "The hull is built from a list of measured and predicted phases of these elements, in the same method. Most of those were relaxed by a learned potential and then loosely by DFT, which in a few left the potential's cell as it was.", "Without spin–orbit coupling, which lowers free atoms of Tl, Pb, Bi and Po, the cohesive energy is too high.", "Our list of phases has no other structure of this formula, so none was compared.", "Without spin–orbit coupling, the gap in r²SCAN+rVV10 of a compound of Pb, Bi or Po can be far wider than the real one, as it is in PbTe and Bi₂Te₃.", "With spin–orbit coupling a gap in r²SCAN+rVV10 is usually too narrow, so it needn't be nearer the real one than the gap without."], "caution": "Some of these results are doubtful; see the notes after them.", "values": {"formation_energy_eV_per_atom": -1.02, "energy_above_hull_meV_per_atom": 13, "cohesive_energy_eV_per_atom": 2.84, "band_gap_eV": 0.19, "gap_is_direct": false, "least_direct_gap_eV": 0.2, "density_g_per_cm3": 6.0, "volume_Å3_per_atom": 37.06, "magnetic_order": "none", "formation_energy_with_spin_orbit_eV_per_atom": -1.001, "band_gap_with_spin_orbit_eV": 0.0, "states_at_fermi_level_with_spin_orbit_per_eV_per_atom": null, "dimensions_of_bonding": 2, "is_polar": false, "nearest_neighbours_Å": {"Cd–Bi": 2.96, "Sr–I": 3.29}, "neighbours": {"Sr": "3 I at 3.29 Å and 3 Bi at 3.41 Å", "Cd": "4 Bi (3 at 2.96 and 1 at 3.02 Å) and 3 Cd at 3.43 Å", "Bi": "4 Cd (3 at 2.96 and 1 at 3.02 Å) and 3 Sr at 3.41 Å", "I": "3 Sr at 3.29 Å [ISr₃ trigonal pyramid]"}, "lowest_mixture_of_other_formulas": [{"formula": "SrCd2Bi2", "space_group": "P-3m1", "share_of_atoms": 0.625, "formation_energy_eV_per_atom": -0.486, "structure_is_by_analogy": true}, {"formula": "SrI2", "space_group": "Pnma", "share_of_atoms": 0.375, "formation_energy_eV_per_atom": -1.944, "structure_is_from": "the Materials Project"}], "energy_above_that_mixture_meV_per_atom": 13}, "structure": {"cell": {"a": 4.809, "c": 44.414}, "sites": [["Sr", "6c", 0, 0, 0.09], ["Cd", "6c", 0, 0, 0.3107], ["Bi", "6c", 0, 0, 0.3788], ["I", "6c", 0, 0, 0.2038]], "relaxed_in": "r²SCAN+rVV10", "before_relaxation": {"source": "a calculated one from the Alexandria database", "space_group": "R-3m", "cell": {"a": 4.898, "c": 46.395}, "sites": [["Sr", "6c", 0, 0, 0.0874], ["Cd", "6c", 0, 0, 0.3111], ["Bi", "6c", 0, 0, 0.3774], ["I", "6c", 0, 0, 0.2084]]}}, "notes_on_the_results": {"notes": ["The values with spin–orbit coupling rest on a further run, with no atom moved. All the others leave it out. In our tests on six compounds, our DFT code and VASP differed by 0.01 eV per atom on average in the coupling's effect on the formation energy. Its states at the Fermi level have no value with spin–orbit coupling, since the mesh of k-points doesn't resolve so few.", "With a gap as narrow as this crystal's, r²SCAN+rVV10 can put the wrong valley lowest, as it does in Ge.", "Through its 3 I, Sr shares corners with 6 Sr (Sr–I–Sr 94°). That count leaves out Cd and Bi.", "The strongest bonds, judged by their lengths, form layers, and the shortest contact between those is I–I at 4.31 Å.", "The formation energy is relative to fcc Sr (ferromagnetic in r²SCAN+rVV10, unlike the real metal; the moments lower that metal by about 8 meV per Sr atom), hcp Cd, rhombohedral Bi and solid I₂.", "No moments survive from a start with parallel spins.", "The band gap is indirect, from Γ to the zone-boundary point k = (0, 0, 1.5). At their nearest, the two edges' k-points lie 0.21 Å⁻¹ apart. The least direct gap lies at the zone-boundary point k = (0, 0, 1.5). Here k is in the reciprocal axes of the conventional cell.", "With spin–orbit coupling any gap is at most 0.05 eV."]}, "run_times": {"relaxation_and_ground_state": ["The learned potential PET-MAD, first guess at the structure, which DFT may not use (8 atoms): 12 s on 4 vCPUs (AMD EPYC).", "Our DFT code, r²SCAN+rVV10 single point, 5 runs (8 atoms): from 9 s (49 k-points, light settings) to 18 s (49 k-points, spin-polarised) on 4 vCPUs (Intel Xeon), summing to 64 s.", "Our DFT code, r²SCAN+rVV10 relaxation, 2 runs (8 atoms, 128 k-points): 5 s (2 steps) and 14 s (7 steps) on 16 vCPUs.", "Our DFT code, r²SCAN+rVV10 single point with band energies (8 atoms, 100 k-points, bands at 59 k-points): 8 s on 16 vCPUs (Intel Xeon).", "Our DFT code, r²SCAN+rVV10 single point with band energies (8 atoms, 100 k-points, bands at 14 k-points): 12 s on 4 vCPUs (Intel Xeon).", "Our DFT code, r²SCAN+rVV10+SOC single point with band energies, 2 runs (8 atoms, 49 k-points): 6 s (bands at 6 k-points) and 14 s (with a search for the band edges over many further k-points) on 16 vCPUs (AMD EPYC).", "Our DFT code, r²SCAN+rVV10+SOC single point with density of states (8 atoms, 100 k-points, 800-point k-mesh for the density of states): 3.1 min on 16 vCPUs (Intel Xeon).", "Together these used 68 vCPU-minutes."]}}